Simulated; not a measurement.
{"series": "Core levels after adsorption of the compounds MF3 on amorphous HfO₂ with 6.7 F per nm²", "what_changes": "the central atom M", "about": "These values are gathered from the members' own records, and the series may have further members that aren't given here. A pair of members is compared in the methods that have both. The methods disagree on it if two put it in opposite orders, each by more than any stated margin, and it's otherwise too close to tell if one is within that margin. Signs are counted likewise. A percentage is null where the mean size is within the margin. Agreement between methods doesn't show that they're right.", "quantities": [{"quantity": "shift of the named atom's line from the free molecule's, in eV", "methods_and_checks": ["Plane-wave PAW DFT in VASP 6.6.1, as the difference of total energies with and without a core hole, corrected on a surface for the hole's periodic images. Each functional takes the same structure, which r²SCAN+rVV10 in our DFT code relaxed, mostly from a learned potential's proposal. Each element's binding energies are tied to one measured line, so the functionals' agreement on their size shows little, and it's their changes between members that test them. The runs have a frozen core, and on our test molecules r²SCAN's 2p shifts of Al, Si, P and S were on average 6 to 7% larger than all-electron PySCF's, by up to 0.6 eV, and some metals' were off by as large a share or more. A small shift whose initial- and final-state parts nearly cancel can be off by a larger one. A member with unlike atoms of an element gives the sort that its note names. Unless the quantity names an element, that atom can be of another element from one member to the next, as the one that binds comes first. Outside metals each face has its own zero, its vacuum level, so a change of binding energy between faces includes that of their potentials, and spectra wouldn't show it as it stands. Members can differ in their site and coverage, and their own records have the known errors."], "members": [{"member": "BF3", "note": "1s of B in BF3, bonded to 3 F, and to O of the surface; counted from free BF3's B bonded to 3 F; its sort is unchecked against measurements", "r²SCAN": -3.08, "HSE06": -3.11, "PBEsol": -3.03}, {"member": "ClF3", "note": "2p3/2 of Cl in ClF3, bonded to 2 F, and to O of the surface; counted from free ClF3's Cl bonded to 3 F; its own record has a doubt; its sort is unchecked against measurements. Its energy was slow to settle, probably as electrons drifted into a level that the hole pulls down, so every functional's value may include some or all of that transfer. Its values, but for PBEsol's, are from a second start, which stops sooner, with less transfer of electrons, and where a transfer is real the first may be the better.", "r²SCAN": -3.1, "HSE06": -2.81, "PBEsol": -3.16}], "agreement": {"margin": 0.1, "all methods": {"on_each_member's_sign": {"agree": 2, "disagree": 0}, "on_each_pair's_order": {"agree": 0, "disagree": 1}}, "HSE06 against r²SCAN": {"on_each_member's_sign": {"agree": 2, "disagree": 0}, "on_each_pair's_order": {"agree": 0, "disagree": 0, "too_close_to_tell": 1}, "mean_difference": 0.13, "mean_absolute_difference_as_percent_of_the_mean_size": 5.2, "mean_absolute_difference_in_changes_between_members_as_percent_of_their_mean_size": null}, "PBEsol against r²SCAN": {"on_each_member's_sign": {"agree": 2, "disagree": 0}, "on_each_pair's_order": {"agree": 0, "disagree": 0, "too_close_to_tell": 1}, "mean_difference": -0.005, "mean_absolute_difference_as_percent_of_the_mean_size": 1.8, "mean_absolute_difference_in_changes_between_members_as_percent_of_their_mean_size": null}}}, {"quantity": "F 1s binding energy from the clean face's vacuum level, in eV", "methods_and_checks": ["Plane-wave PAW DFT in VASP 6.6.1, as the difference of total energies with and without a core hole, corrected on a surface for the hole's periodic images. Each functional takes the same structure, which r²SCAN+rVV10 in our DFT code relaxed, mostly from a learned potential's proposal. Each element's binding energies are tied to one measured line, so the functionals' agreement on their size shows little, and it's their changes between members that test them. The runs have a frozen core, and on our test molecules r²SCAN's 2p shifts of Al, Si, P and S were on average 6 to 7% larger than all-electron PySCF's, by up to 0.6 eV, and some metals' were off by as large a share or more. A small shift whose initial- and final-state parts nearly cancel can be off by a larger one. A member with unlike atoms of an element gives the sort that its note names. Unless the quantity names an element, that atom can be of another element from one member to the next, as the one that binds comes first. Outside metals each face has its own zero, its vacuum level, so a change of binding energy between faces includes that of their potentials, and spectra wouldn't show it as it stands. Members can differ in their site and coverage, and their own records have the known errors."], "members": [{"member": "BF3", "note": "1s of F in BF3, bonded to B, and to Hf of the surface; its sort is unchecked against measurements", "r²SCAN": 691.92, "HSE06": 691.89, "PBEsol": 691.88}, {"member": "ClF3", "note": "1s of F in ClF3, bonded to Hf of the surface; its own record has a doubt; its sort is unchecked against measurements", "r²SCAN": 689.62, "HSE06": 689.54, "PBEsol": 689.7}], "agreement": {"margin": 0.1, "all methods": {"on_each_member's_sign": {"agree": 2, "disagree": 0}, "on_each_pair's_order": {"agree": 1, "disagree": 0}}, "HSE06 against r²SCAN": {"on_each_member's_sign": {"agree": 2, "disagree": 0}, "on_each_pair's_order": {"agree": 1, "disagree": 0}, "mean_difference": -0.055, "mean_absolute_difference_as_percent_of_the_mean_size": 0.0, "mean_absolute_difference_in_changes_between_members_as_percent_of_their_mean_size": 2.2}, "PBEsol against r²SCAN": {"on_each_member's_sign": {"agree": 2, "disagree": 0}, "on_each_pair's_order": {"agree": 1, "disagree": 0}, "mean_difference": 0.02, "mean_absolute_difference_as_percent_of_the_mean_size": 0.0, "mean_absolute_difference_in_changes_between_members_as_percent_of_their_mean_size": 5.2}}}, {"quantity": "shift from the substrate's own line, of a surface atom that the species has changed, in eV", "methods_and_checks": ["Plane-wave PAW DFT in VASP 6.6.1, as the difference of total energies with and without a core hole, corrected on a surface for the hole's periodic images. Each functional takes the same structure, which r²SCAN+rVV10 in our DFT code relaxed, mostly from a learned potential's proposal. Each element's binding energies are tied to one measured line, so the functionals' agreement on their size shows little, and it's their changes between members that test them. The runs have a frozen core, and on our test molecules r²SCAN's 2p shifts of Al, Si, P and S were on average 6 to 7% larger than all-electron PySCF's, by up to 0.6 eV, and some metals' were off by as large a share or more. A small shift whose initial- and final-state parts nearly cancel can be off by a larger one. A member with unlike atoms of an element gives the sort that its note names. Unless the quantity names an element, that atom can be of another element from one member to the next, as the one that binds comes first. Outside metals each face has its own zero, its vacuum level, so a change of binding energy between faces includes that of their potentials, and spectra wouldn't show it as it stands. Members can differ in their site and coverage, and their own records have the known errors."], "members": [{"member": "BF3", "note": "4f7/2 of surface Hf bonded to 5 O and F, and to F of the species; its sort is unchecked against measurements", "r²SCAN": 0.91, "HSE06": 0.95, "PBEsol": 0.84}, {"member": "NF3", "note": "4f7/2 of surface Hf bonded to 5 O and F, and to N of the species; its sort is unchecked against measurements", "r²SCAN": 0.68, "HSE06": 0.71, "PBEsol": 0.64}, {"member": "ClF3", "note": "4f7/2 of surface Hf bonded to 7 O, and to F of the species; its own record has a doubt; its sort is unchecked against measurements", "r²SCAN": 0.62, "HSE06": 0.62, "PBEsol": 0.57}], "agreement": {"margin": 0.1, "all methods": {"on_each_member's_sign": {"agree": 3, "disagree": 0}, "on_each_pair's_order": {"agree": 2, "disagree": 0, "too_close_to_tell": 1}}, "HSE06 against r²SCAN": {"on_each_member's_sign": {"agree": 3, "disagree": 0}, "on_each_pair's_order": {"agree": 2, "disagree": 0, "too_close_to_tell": 1}, "mean_difference": 0.0233, "mean_absolute_difference_as_percent_of_the_mean_size": 3.2, "mean_absolute_difference_in_changes_between_members_as_percent_of_their_mean_size": 13.8}, "PBEsol against r²SCAN": {"on_each_member's_sign": {"agree": 3, "disagree": 0}, "on_each_pair's_order": {"agree": 2, "disagree": 0, "too_close_to_tell": 1}, "mean_difference": -0.0533, "mean_absolute_difference_as_percent_of_the_mean_size": 7.2, "mean_absolute_difference_in_changes_between_members_as_percent_of_their_mean_size": 10.3}}}]}